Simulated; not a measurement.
{"title": "Co-reactant's ligand exchange, on hydroxylated rutile SnO₂(110), with 4.7 terminal OH and 4.7 bridging OH per nm²: first GaEt₃ binds at O–H and loses Et as C₂H₆; and in this step H₂O replaces the grafted group's Et with OH, releasing C₂H₆", "sort": "co-reactant's ligand exchange", "process": "Steps of this sort occur in a co-reactant's half-cycle of atomic layer deposition. These molecules and this surface are one of many combinations that were calculated for comparison, and need not be a working process.", "equation": "O–GaEt₂* + H₂O → O–GaEt(OH)* + C₂H₆", "notation": "A star marks what is bound to the surface. The atoms before a grafted atom count the surface's hydrogens that its ligands have taken, and it may be bonded to more. Et is ethyl.", "surface": "hydroxylated rutile SnO₂(110), with 4.7 terminal OH and 4.7 bridging OH per nm², carrying the product of O–H* + GaEt₃ → O–GaEt₂* + C₂H₆. Its Ga atom is bonded to one O and one OH of the face's own", "molecules": ["GaEt₃, triethylgallium (TEGa)", "H₂O, water", "C₂H₆, ethane"], "series": [{"series": "on several surfaces: first GaEt₃ binds at X–H and loses Et as C₂H₆; and in this step H₂O replaces the grafted group's Et with OH, releasing C₂H₆", "what_changes": "the surface", "here": "hydroxylated rutile SnO₂(110), with 4.7 terminal OH and 4.7 bridging OH per nm²"}, {"series": "on hydroxylated rutile SnO₂(110), with 4.7 terminal OH and 4.7 bridging OH per nm²: first MEt₃ binds at O–H and loses Et as C₂H₆; and in this step H₂O replaces the grafted group's Et with OH, releasing C₂H₆", "what_changes": "the central atom M", "here": "Ga"}, {"series": "on hydroxylated rutile SnO₂(110), with 4.7 terminal OH and 4.7 bridging OH per nm²: first GaL₃ binds at O–H and loses L as HL; and in this step H₂O replaces the grafted group's L with OH, releasing HL", "what_changes": "the ligand L", "here": "Et"}], "method": {"slab": "The slab was cut from the bulk crystal, with 4 trilayers, of which the lowest 2 are held. Water was split on it, at places that were sought with the learned potential PET-MAD and ranked in r²SCAN+rVV10. Its back has the same ending, which is held too. The cell has r²SCAN+rVV10's own lattice constants. Binding on this face changes with the number of layers. On the bare slab, split water is bound about 0.1 eV (6%) more weakly than with five or six. For this record DFT relaxed all but the 90 held atoms of the slab's 194 (GaSn₄₈C₄H₃₃O₁₀₈), in a periodic cell of 11.71 by 11.71 Å at 70° (1.29 nm²) that is 32.5 Å high.", "dft": "Plane-wave PAW DFT in our DFT code, with a cutoff of 540 eV (around which the plane waves fade out), the Γ point alone, Gaussian smearing of 0.01 eV and a dipole correction. Each gas is one molecule in a box, at the same cutoff. Structures were converged on r²SCAN+rVV10's own forces, to 0.03 eV/Å unless a doubt says otherwise, by our optimiser, in which a learned potential only chooses the next point. Each energy is then a single point with a search for lower electronic states, magnetic ones included. The values in HSE06-D3(BJ), rev-vdW-DF2 and RPBE are such single points on r²SCAN+rVV10's structures, and not those methods' own minima or saddles. RPBE has no dispersion term, so can put a state that dispersion binds, as it does a large adsorbed molecule, far too high.", "search": "Paths were searched with the potential PET-MAD (PET-MAD-S 1.6, learned from r²SCAN without spin), with D3(BJ) added. From 8 choices of reacting atoms it relaxed 285 poses with the bonds half made, tried to climb from 36 of them to saddles, and drove the bonds from 20 other starts, and found 29 paths, repeats included. The choices were of these sorts: at the grafted Ga, with the molecule's hydrogen going straight to the Et; at the grafted Ga, with the molecule's proton passed on by an OH bonded to two Sn; at the grafted Ga, with the molecule's proton passed on by an OH bonded to one Sn; at the grafted Ga, with the molecule's proton passed on by an OH bonded to one Ga and one Sn. A second learned potential made 180 further searches for saddles and relaxed 200 poses of the adsorbed gas. The path that is given began as the second potential's proposal. 10 of the lowest paths were then tried in DFT. The record gives one that runs downhill from the gas if there is one, and otherwise the lowest, preferring those without side reactions. Each saddle has a negative curvature in DFT, and was followed down on both sides. A lower path, or another reaction altogether, may exist. Any barrier between the gas and the path's start wasn't searched for in DFT.", "zero_point_terms": "They are harmonic, from the vibrations of 15 atoms at and around the reacting bonds, with all the others held. Each is for r²SCAN+rVV10's own states, and needn't suit a method whose value is between others. None is given for a value whose free molecule isn't wholly among those atoms.", "warnings": "The optimiser's points go through the program's interface for dynamics, which can warn of a trajectory's energy whenever the search jumps to an unrelated structure. A real change of electronic state at a given structure shows against its single point, and is then listed as a doubt."}, "known_errors": ["This sort of step missed our check against measurements. Against 4 measured apparent activation energies, of silanes with silica's OH and of water with Al–CH₃, with zero-point terms added, r²SCAN+rVV10 was off by 0.27 eV on average (31% of their mean size), and too low in 2. On the same structures the error was 0.26 eV (30%) in HSE06-D3(BJ), 0.28 eV (33%) in rev-vdW-DF2, 0.48 eV (56%) in RPBE. Of 5 differences over 0.3 eV between those cases, r²SCAN+rVV10 had the right sign in 3, and was off by 0.45 eV (55%) on average. One reference was measured in supercritical CO₂, and one is our slope through two measured rates. No barrier of a metal precursor, or on a nitride, was checked. As a rough test of energies, one molecule's ligand exchanges in r²SCAN+rVV10 released this share of a whole cycle's measured heat, which includes the film's condensation: 72% for Al₂O₃.", "In 97 random steps of this kind, searched with one potential, a second search with twice the tries found a path more than 0.1 eV lower, or one with no barrier, in 16, where barriers averaged 0.9 eV. Three slower ones hadn't ended, and neither search can find a mechanism that wasn't among its routes.", "On our structures, mostly of non-metals, VASP's single points repeated 133 of r²SCAN+rVV10's barriers to 0.008 eV on average (1% of their mean size), and 159 reaction energies to 0.012 eV (1%). A finer k-mesh moved such values by under 0.01 eV on average (under 1%), and by 0.17 eV at most.", "Energies are electronic ones, extrapolated to no smearing, with no zero-point, thermal or entropy terms and no spin–orbit coupling. They hold for this slab and coverage, and the slab's size wasn't varied for this case."], "reacting_bonds": {"site_and_mechanism": "at the grafted Ga, with the molecule's proton passed on by an OH bonded to two Sn", "bonds_to_form": ["Ga180–O195", "H196–O162", "H166–C182"], "bonds_to_break": ["O195–H196", "O162–H166", "Ga180–C182"]}, "outcome": "Three saddles were found on the path.", "values": [{"quantity": "barrier", "definition": "The energy of saddle 1 less that of the adsorbed complex. It's the path's largest rise from a minimum to a later saddle. The path itself starts 0.19 eV above the latter, and no barrier between those two was calculated.", "eV": {"r²SCAN+rVV10": 1.24, "HSE06-D3(BJ)": 1.31, "rev-vdW-DF2": 1.28, "RPBE": 1.39}, "agreement": "The slab's 3 methods with dispersion span 0.07 eV, or 6% of r²SCAN+rVV10's value.", "zero_point_term_to_add_eV": {"r²SCAN+rVV10": -0.14}}, {"quantity": "saddle's energy from the gas", "definition": "The energy of saddle 1 less that of the reactants apart. It's negative where the saddle lies below the gas's level.", "eV": {"r²SCAN+rVV10": 0.48, "HSE06-D3(BJ)": 0.58, "rev-vdW-DF2": 0.57, "RPBE": 1.08}, "agreement": "The slab's 3 methods with dispersion agree on the sign, and span 0.10 eV, or 21% of r²SCAN+rVV10's value. RPBE, without dispersion, has the same sign as r²SCAN+rVV10.", "zero_point_term_to_add_eV": {"r²SCAN+rVV10": -0.04}}, {"quantity": "reverse barrier", "definition": "The energy of saddle 1 less that of intermediate 4. It's the largest such rise on the way back from the path's end.", "eV": {"r²SCAN+rVV10": 2.04, "HSE06-D3(BJ)": 2.04, "rev-vdW-DF2": 2.0, "RPBE": 2.27}, "agreement": "The slab's 3 methods with dispersion span 0.04 eV, or 2% of r²SCAN+rVV10's value.", "zero_point_term_to_add_eV": {"r²SCAN+rVV10": -0.11}}, {"quantity": "adsorption energy", "definition": "The energy of the adsorbed complex less that of the reactants apart. It's negative where the gas binds, before it reacts. Only places near the reacting sites were searched.", "eV": {"r²SCAN+rVV10": -0.77, "HSE06-D3(BJ)": -0.73, "rev-vdW-DF2": -0.71, "RPBE": -0.31}, "agreement": "The slab's 3 methods with dispersion agree on the sign, and span 0.06 eV, or 8% of r²SCAN+rVV10's value. RPBE, without dispersion, has the same sign as r²SCAN+rVV10.", "zero_point_term_to_add_eV": {"r²SCAN+rVV10": 0.1}}, {"quantity": "reaction energy", "definition": "The energy of the products apart less that of the reactants apart. It's negative where the step releases energy. The surface after was relaxed from this path's end, and may not be in its lowest form.", "eV": {"r²SCAN+rVV10": -1.28, "HSE06-D3(BJ)": -1.18, "rev-vdW-DF2": -1.17, "RPBE": -1.35}, "agreement": "The slab's 3 methods with dispersion agree on the sign, and span 0.11 eV, or 9% of r²SCAN+rVV10's value. RPBE, without dispersion, has the same sign as r²SCAN+rVV10."}, {"quantity": "reaction energy to the lowest product found", "definition": "The same equation's energy, to the lowest product of a separate search over sites and conformers, which a learned potential proposed and DFT relaxed. No path to that product was calculated. This case's series take this value. Its route or site, before it relaxed: at the grafted Ga, with the molecule's proton passed on by an OH bonded to one Sn. In it O170 is bonded to H196 and Sn140; Ga180 is bonded to O195, O161, C182 and O173; O195 is bonded to H197 and Ga180; H196 is bonded to O170.", "eV": {"r²SCAN+rVV10": -1.41, "HSE06-D3(BJ)": -1.31, "rev-vdW-DF2": -1.32, "RPBE": -1.48}, "agreement": "The slab's 3 methods with dispersion agree on the sign, and span 0.10 eV, or 7% of r²SCAN+rVV10's value. RPBE, without dispersion, has the same sign as r²SCAN+rVV10."}, {"quantity": "reaction energy before anything leaves", "definition": "The energy of the path's end less that of the reactants apart.", "eV": {"r²SCAN+rVV10": -1.52, "HSE06-D3(BJ)": -1.42, "rev-vdW-DF2": -1.37, "RPBE": -1.13}, "agreement": "The slab's 3 methods with dispersion agree on the sign, and span 0.15 eV, or 10% of r²SCAN+rVV10's value. RPBE, without dispersion, has the same sign as r²SCAN+rVV10.", "zero_point_term_to_add_eV": {"r²SCAN+rVV10": 0.07}}, {"quantity": "desorption energy of what leaves", "definition": "The energy of the products apart less that of the path's end. It includes the surface's relaxation afterwards, and no barrier to it was searched for.", "eV": {"r²SCAN+rVV10": 0.24, "HSE06-D3(BJ)": 0.24, "rev-vdW-DF2": 0.19, "RPBE": -0.23}, "agreement": "The slab's 3 methods with dispersion agree on the sign, and span 0.05 eV, or 21% of r²SCAN+rVV10's value. RPBE, without dispersion, has the opposite sign to r²SCAN+rVV10."}], "rate_constants": {"about": "log₁₀ of rates in s⁻¹ over one saddle at one site, by harmonic transition-state theory. Each takes its method's energies, and r²SCAN+rVV10's quantum vibrations of the atoms that the zero-point terms cover, with those under 50 cm⁻¹ raised to that. The spread is that of the methods with dispersion. It isn't the whole error, since tunnelling, other paths, anharmonic motion and the other atoms' entropy are left out. None is given where a barrier is too low for the theory, or from a molecule that the method binds by under 3kT. They haven't been checked against measurements, and aren't rates of growth or etching.", "tables": [{"of": "From the gas over saddle 1. It's for a free site and an ideal gas at 1 Torr, and holds while adsorbed molecules mostly desorb again. None is given where they would mostly fill the site.", "rates": [{"celsius": 100, "log10_per_second": {"r²SCAN+rVV10": -3.8, "HSE06-D3(BJ)": -5.2, "rev-vdW-DF2": -5.0, "RPBE": -11.9}, "spread_in_decades": 1.4}, {"celsius": 200, "log10_per_second": {"r²SCAN+rVV10": -2.6, "HSE06-D3(BJ)": -3.7, "rev-vdW-DF2": -3.6, "RPBE": -9.0}, "spread_in_decades": 1.1}, {"celsius": 300, "log10_per_second": {"r²SCAN+rVV10": -1.8, "HSE06-D3(BJ)": -2.7, "rev-vdW-DF2": -2.6, "RPBE": -7.1}, "spread_in_decades": 0.9}, {"celsius": 400, "log10_per_second": {"r²SCAN+rVV10": -1.2, "HSE06-D3(BJ)": -2.0, "rev-vdW-DF2": -1.9, "RPBE": -5.7}, "spread_in_decades": 0.8}]}, {"of": "From the adsorbed complex over saddle 1. The molecule can desorb instead, so this doesn't rank gases by how readily they react.", "rates": [{"celsius": 100, "log10_per_second": {"r²SCAN+rVV10": -2.6, "HSE06-D3(BJ)": -3.6, "rev-vdW-DF2": -3.2, "RPBE": -4.6}, "spread_in_decades": 1.0}, {"celsius": 200, "log10_per_second": {"r²SCAN+rVV10": 0.5, "HSE06-D3(BJ)": -0.2, "rev-vdW-DF2": 0.1, "RPBE": -1.1}, "spread_in_decades": 0.7}, {"celsius": 300, "log10_per_second": {"r²SCAN+rVV10": 2.6, "HSE06-D3(BJ)": 2.0, "rev-vdW-DF2": 2.2, "RPBE": 1.3}, "spread_in_decades": 0.6}, {"celsius": 400, "log10_per_second": {"r²SCAN+rVV10": 4.0, "HSE06-D3(BJ)": 3.5, "rev-vdW-DF2": 3.7, "RPBE": 2.9}, "spread_in_decades": 0.5}]}, {"of": "Backwards from intermediate 4 over saddle 1. The molecule can desorb instead, so this doesn't rank gases by how readily they react.", "rates": [{"celsius": 100, "log10_per_second": {"r²SCAN+rVV10": -13.3, "HSE06-D3(BJ)": -13.4, "rev-vdW-DF2": -12.9, "RPBE": null}, "spread_in_decades": 0.5}, {"celsius": 200, "log10_per_second": {"r²SCAN+rVV10": -7.8, "HSE06-D3(BJ)": -7.8, "rev-vdW-DF2": -7.4, "RPBE": null}, "spread_in_decades": 0.4}, {"celsius": 300, "log10_per_second": {"r²SCAN+rVV10": -4.1, "HSE06-D3(BJ)": -4.2, "rev-vdW-DF2": -3.8, "RPBE": null}, "spread_in_decades": 0.4}, {"celsius": 400, "log10_per_second": {"r²SCAN+rVV10": -1.5, "HSE06-D3(BJ)": -1.6, "rev-vdW-DF2": -1.3, "RPBE": null}, "spread_in_decades": 0.3}]}]}, "notes": ["Where two minima follow each other on the path, the saddle between them wasn't located. They can differ in conformation or in bonding."], "states": {"about": "All of these are r²SCAN+rVV10's, unless a key names another method. An atom's number is its place in the cell, and a bonded neighbour is any atom within about 1.3 times the sum of the covalent radii, which at a saddle can be a mere contact. Energies count from the surface before the step, with any arriving gas far away. An imaginary wavenumber is from DFT's curvature along a direction that the optimiser's model gave, so its size is a lower limit. Stiff vibrations are the harmonic ones above 1300 cm⁻¹, of the atoms around the reacting bonds alone. A slab's gap and edges are those of the whole thin slab at its k-points, surface states and underside included, so they aren't the material's own. Where a molecule has no bound empty level, its LUMO is a state of its box. The dipole is the whole cell's, and is positive where its positive end is on top.", "in_order": [{"state": "the surface before the step", "is": "a minimum", "lengths_Å": {"H166–C182": 2.78, "O162–H166": 0.99, "Ga180–C182": 1.97}, "stiff_vibrations_per_cm": [1468, 3012, 3095, 3199], "bonded_neighbours_Å": {"O162": "H166 0.99, Sn149 2.10, Sn147 2.11", "H166": "O162 0.99", "Ga180": "O161 1.95, O173 2.03, C189 1.97, C182 1.97", "C182": "H187 1.09, H186 1.10, C181 1.53, Ga180 1.97"}, "bader_charges_e": {"O162": -1.27, "H166": 0.63, "Ga180": 1.51, "C182": -0.36}, "gap_eV": {"r²SCAN+rVV10": 0.9, "HSE06-D3(BJ)": 1.63}, "band_edges_from_the_vacuum_eV": {"r²SCAN+rVV10": {"highest_filled": -5.98, "lowest_empty": -5.08}, "HSE06-D3(BJ)": {"highest_filled": -6.53, "lowest_empty": -4.9}}, "dipole_e_Å": 0.07}, {"state": "the arriving gas", "is": "a molecule of H₂O", "lengths_Å": {"O195–H196": 0.96}, "stiff_vibrations_per_cm": [1642, 3811, 3913], "bonded_neighbours_Å": {"O195": "H196 0.96, H197 0.96", "H196": "O195 0.96"}, "bader_charges_e": {"O195": -1.13, "H196": 0.57}, "homo_lumo_gap_eV": {"r²SCAN+rVV10": 7.22, "HSE06-D3(BJ)": 7.97}}, {"state": "the adsorbed complex", "is": "a minimum off the path, the lowest that was found with the gas whole, which may lie at another site", "energy_eV": -0.77, "lengths_Å": {"O195–H196": 0.99, "O195–H174": 1.61, "H196–O171": 1.74}, "stiff_vibrations_per_cm": [1474, 1649, 3018, 3101, 3315, 3400, 3828], "bonded_neighbours_Å": {"O171": "H178 0.97, Sn142 2.02", "H174": "O173 1.01", "O195": "H197 0.96, H196 0.99", "H196": "O195 0.99"}, "bader_charges_e": {"O171": -1.25, "H174": 0.64, "O195": -1.2, "H196": 0.63, "sum over the atoms from the gas": 0.02}, "gap_eV": {"r²SCAN+rVV10": 0.75, "HSE06-D3(BJ)": 1.48}, "dipole_e_Å": -0.06}, {"state": "the path's start", "is": "a minimum", "energy_eV": -0.58, "lengths_Å": {"Ga180–O195": 5.85, "H196–O162": 3.09, "H166–C182": 2.74, "O195–H196": 0.96, "O162–H166": 0.98, "Ga180–C182": 1.98}}, {"state": "saddle 1", "is": "a saddle", "energy_eV": 0.48, "lengths_Å": {"Ga180–O195": 5.08, "H196–O162": 2.55, "H166–C182": 1.36, "O195–H196": 0.97, "O162–H166": 1.3, "Ga180–C182": 2.17}, "angles_deg": {"H196–O195–Ga180": 28, "C182–Ga180–O195": 32, "O195–H196–O162": 122, "H166–O162–H196": 66, "O162–H166–C182": 158, "Ga180–C182–H166": 81}, "imaginary_wavenumber_per_cm": 1225, "stiff_vibrations_per_cm": [1343, 1552, 1718, 2955, 3019, 3036, 3644], "bonded_neighbours_Å": {"O162": "Sn147 2.03, Sn149 2.07", "H166": "C182 1.36", "Ga180": "O161 1.87, O173 1.93, C189 1.96, C182 2.17", "C182": "H187 1.10, H186 1.10, H166 1.36, C181 1.53, Ga180 2.17", "O195": "H196 0.97, H197 1.00", "H196": "O195 0.97"}, "bader_charges_e": {"O162": -1.26, "H166": 0.45, "Ga180": 1.61, "C182": -0.48, "O195": -1.23, "H196": 0.59}, "gap_eV": {"r²SCAN+rVV10": 1.98, "HSE06-D3(BJ)": 2.75}, "dipole_e_Å": 0.3}, {"state": "intermediate 1", "is": "a minimum", "energy_eV": -0.32, "lengths_Å": {"Ga180–O195": 5.57, "H196–O162": 2.17, "H166–C182": 1.11, "O195–H196": 0.97, "O162–H166": 2.47, "Ga180–C182": 2.82}}, {"state": "intermediate 2", "is": "a minimum", "energy_eV": -0.36, "lengths_Å": {"Ga180–O195": 6.1, "H196–O162": 2.27, "H166–C182": 1.09, "O195–H196": 0.97, "O162–H166": 2.73, "Ga180–C182": 4.21}, "other_bonds_since_the_reactants": "O170–Ga180 formed"}, {"state": "saddle 2", "is": "a saddle", "energy_eV": -0.09, "lengths_Å": {"Ga180–O195": 4.81, "H196–O162": 1.79, "H166–C182": 1.09, "O195–H196": 0.98, "O162–H166": 4.38, "Ga180–C182": 4.91}, "angles_deg": {"H196–O195–Ga180": 61, "C182–Ga180–O195": 41, "O195–H196–O162": 168, "H166–O162–H196": 30, "O162–H166–C182": 97, "Ga180–C182–H166": 66}, "imaginary_wavenumber_per_cm": 40, "bonded_neighbours_Å": {"O162": "Sn147 1.99, Sn149 2.00", "H166": "C182 1.09", "Ga180": "O173 1.87, O161 1.91, O170 2.12, C189 1.94", "C182": "H166 1.09, H187 1.09, H186 1.09, C181 1.52", "O195": "H197 0.96, H196 0.98", "H196": "O195 0.98"}, "bader_charges_e": {"O162": -1.25, "H166": 0.02, "Ga180": 1.68, "C182": 0.05, "O195": -1.21, "H196": 0.61}, "gap_eV": {"r²SCAN+rVV10": 1.4, "HSE06-D3(BJ)": 2.54}, "dipole_e_Å": 0.11, "other_bonds_since_the_reactants": "O170–Ga180 formed"}, {"state": "intermediate 3", "is": "a minimum", "energy_eV": -1.45, "lengths_Å": {"Ga180–O195": 1.92, "H196–O162": 1.48, "H166–C182": 1.09, "O195–H196": 1.04, "O162–H166": 4.26, "Ga180–C182": 4.0}}, {"state": "intermediate 4", "is": "a minimum", "energy_eV": -1.56, "lengths_Å": {"Ga180–O195": 1.91, "H196–O162": 1.47, "H166–C182": 1.09, "O195–H196": 1.04, "O162–H166": 4.32, "Ga180–C182": 4.02}, "bonded_neighbours_Å": {"O162": "Sn149 2.01, Sn147 2.02", "H166": "C182 1.09", "Ga180": "O161 1.87, O195 1.91, O173 1.96, C189 1.95", "C182": "H166 1.09, H187 1.09, H186 1.09, C181 1.52", "O195": "H197 1.04, H196 1.04, Ga180 1.91", "H196": "O195 1.04"}, "bader_charges_e": {"O162": -1.28, "H166": -0.01, "Ga180": 1.71, "C182": 0.05, "O195": -1.29, "H196": 0.65}, "gap_eV": {"r²SCAN+rVV10": 2.25, "HSE06-D3(BJ)": 3.15}, "dipole_e_Å": 0.29}, {"state": "saddle 3", "is": "a saddle", "energy_eV": -1.52, "lengths_Å": {"Ga180–O195": 1.86, "H196–O162": 1.14, "H166–C182": 1.09, "O195–H196": 1.28, "O162–H166": 4.3, "Ga180–C182": 3.97}, "angles_deg": {"H196–O195–Ga180": 116, "C182–Ga180–O195": 59, "O195–H196–O162": 167, "H166–O162–H196": 29, "O162–H166–C182": 99, "Ga180–C182–H166": 49}, "imaginary_wavenumber_per_cm": 217, "bonded_neighbours_Å": {"O162": "H196 1.14, Sn147 2.05, Sn149 2.05", "H166": "C182 1.09", "Ga180": "O195 1.86, O161 1.89, O173 1.98, C189 1.95", "C182": "H166 1.09, H187 1.09, H186 1.09, C181 1.52", "O195": "H197 1.00, Ga180 1.86", "H196": "O162 1.14"}, "bader_charges_e": {"O162": -1.29, "H166": 0.0, "Ga180": 1.7, "C182": 0.05, "O195": -1.28, "H196": 0.65}, "gap_eV": {"r²SCAN+rVV10": 2.07, "HSE06-D3(BJ)": 2.88}, "dipole_e_Å": 0.16}, {"state": "the path's end", "is": "a minimum", "energy_eV": -1.52, "lengths_Å": {"Ga180–O195": 1.84, "H196–O162": 1.06, "H166–C182": 1.09, "O195–H196": 1.43, "O162–H166": 4.33, "Ga180–C182": 4.01}, "bonded_neighbours_Å": {"O162": "H196 1.06, Sn149 2.06, Sn147 2.06", "H166": "C182 1.09", "Ga180": "O195 1.84, O161 1.90, O173 1.99, C189 1.95", "C182": "H166 1.09, H187 1.09, H186 1.09, C181 1.52", "O195": "H197 0.99, Ga180 1.84", "H196": "O162 1.06"}, "bader_charges_e": {"O162": -1.31, "H166": 0.0, "Ga180": 1.7, "C182": 0.05, "O195": -1.28, "H196": 0.66}, "gap_eV": {"r²SCAN+rVV10": 1.95, "HSE06-D3(BJ)": 2.76}, "dipole_e_Å": 0.11}, {"state": "the surface after the step", "is": "a minimum", "lengths_Å": {"Ga180–O195": 1.84, "H196–O162": 1.06, "O195–H196": 1.42}, "stiff_vibrations_per_cm": [1306, 2072, 3236], "bonded_neighbours_Å": {"O162": "H196 1.06, Sn147 2.06, Sn149 2.06", "Ga180": "O195 1.84, O161 1.90, O173 1.98, C189 1.95", "O195": "H197 0.99, Ga180 1.84", "H196": "O162 1.06"}, "bader_charges_e": {"O162": -1.31, "Ga180": 1.71, "O195": -1.28, "H196": 0.66}, "gap_eV": {"r²SCAN+rVV10": 1.95, "HSE06-D3(BJ)": 2.76}, "band_edges_from_the_vacuum_eV": {"r²SCAN+rVV10": {"highest_filled": -6.97, "lowest_empty": -5.01}, "HSE06-D3(BJ)": {"highest_filled": -7.59, "lowest_empty": -4.83}}, "dipole_e_Å": 0.12}, {"state": "the leaving gas", "is": "a molecule of C₂H₆", "lengths_Å": {"H166–C182": 1.09}, "stiff_vibrations_per_cm": [1407, 1502, 1504, 3030, 3093, 3094], "bonded_neighbours_Å": {"H166": "C182 1.09", "C182": "H187 1.09, H166 1.09, H186 1.09, C181 1.52"}, "bader_charges_e": {"H166": -0.02, "C182": 0.06}, "homo_lumo_gap_eV": {"r²SCAN+rVV10": 8.37, "HSE06-D3(BJ)": 8.77}}]}, "structures": {"about": "Positions in Å of the reacting groups and the atoms that hold them, with the vacuum along +z. The slab is periodic in its plane, so two bonded atoms may be printed a cell apart. The minima and saddles are r²SCAN+rVV10's.", "the path's start": "Sn147 14.41 10.13 18.46; Sn149 11.77 8.29 18.40; O161 15.76 10.94 19.78; O162 13.15 9.06 19.79; H166 13.67 8.34 20.22; O170 20.18 10.58 20.46; O173 17.24 8.52 20.58; Ga180 16.33 10.11 21.44; C181 13.66 10.57 22.56; C182 14.75 9.50 22.46; H183 13.28 10.87 21.59; H184 12.80 10.23 23.15; H185 14.04 11.48 23.05; H186 15.13 9.26 23.46; H187 14.34 8.56 22.07; C189 17.60 11.23 22.45; O195 11.56 6.76 21.92; H196 12.26 7.35 22.21; H197 12.00 5.96 21.49", "saddle 1": "Sn147 14.37 10.12 18.40; Sn149 11.82 8.31 18.51; O161 15.72 10.95 19.74; O162 13.23 9.16 19.77; H166 13.93 9.21 20.86; O170 20.14 10.59 20.49; O173 17.09 8.43 20.57; Ga180 16.15 9.97 21.27; C181 13.55 10.85 22.44; C182 14.22 9.50 22.16; H183 12.71 10.99 21.76; H184 13.17 10.91 23.46; H185 14.22 11.69 22.29; H186 14.94 9.23 22.94; H187 13.51 8.68 22.30; C189 17.27 10.91 22.57; O195 12.21 6.78 21.61; H196 13.05 7.07 21.21; H197 12.23 5.81 21.37", "saddle 2": "Sn147 14.40 10.10 18.55; Sn149 11.82 8.33 18.53; O161 15.98 10.88 19.81; O162 13.12 9.20 19.78; H166 13.85 9.73 24.07; O170 19.29 10.43 20.52; O173 17.34 8.33 20.49; Ga180 17.25 10.11 21.03; C181 12.92 11.22 22.81; C182 13.51 10.76 24.14; H183 12.11 10.55 22.52; H184 12.54 12.24 22.87; H185 13.66 11.18 22.00; H186 14.35 11.40 24.44; H187 12.76 10.81 24.93; C189 17.05 10.79 22.84; O195 13.10 8.00 22.26; H196 13.14 8.54 21.45; H197 13.54 7.20 21.97", "saddle 3": "Sn147 14.37 10.13 18.44; Sn149 11.80 8.30 18.49; O161 15.76 10.91 19.78; O162 13.10 9.23 19.76; H166 14.06 9.88 23.90; O170 20.04 10.61 20.47; O173 17.43 8.53 20.57; Ga180 16.20 9.90 21.31; C181 12.88 11.30 22.77; C182 13.49 10.80 24.07; H183 12.22 10.56 22.32; H184 12.30 12.21 22.92; H185 13.65 11.52 22.02; H186 14.15 11.54 24.52; H187 12.71 10.57 24.80; C189 17.01 10.96 22.73; O195 14.68 8.85 21.54; H196 13.75 9.03 20.69; H197 14.86 7.90 21.29", "the path's end": "Sn147 14.38 10.14 18.44; Sn149 11.79 8.30 18.47; O161 15.76 10.92 19.77; O162 13.09 9.24 19.76; H166 14.03 9.91 23.93; O170 20.05 10.61 20.47; O173 17.43 8.54 20.57; Ga180 16.21 9.91 21.32; C181 12.81 11.28 22.80; C182 13.46 10.82 24.09; H183 12.14 10.52 22.39; H184 12.22 12.19 22.94; H185 13.55 11.48 22.02; H186 14.13 11.58 24.50; H187 12.71 10.61 24.85; C189 17.05 11.03 22.68; O195 14.70 8.89 21.59; H196 13.65 9.03 20.64; H197 14.87 7.94 21.33"}, "run_times": ["search for the lowest product with the learned potential PET-MAD and D3(BJ), 2 runs (197 to 202 atoms): 1,096 to 1,613 s each on 16 vCPUs (AMD EPYC, Intel Xeon).", "first guesses at the step's saddles with the learned potential PET-MAD and D3(BJ), 2 runs (197 to 202 atoms): 723 to 886 s each on 16 vCPUs (AMD EPYC, Intel Xeon).", "relaxations with a learned potential, and not DFT, 3 runs (189 to 197 atoms): 41 to 63 s each on one shared H100.", "checks of the proposed structures with the learned potential PET-MAD and D3(BJ), 3 runs (197 to 202 atoms): 81 to 744 s each on 8 vCPUs (AMD EPYC, Intel Xeon).", "r²SCAN+rVV10 relaxation in our DFT code, with the learned potential PET-MAD choosing the steps, 17 runs (180 to 197 atoms): 73 to 326 s each on 16 vCPUs (AMD EPYC, Intel Xeon).", "r²SCAN+rVV10 single point in our DFT code, with a search for lower electronic states, 26 runs (180 to 197 atoms): 94 to 526 s each on 16 vCPUs (AMD EPYC, Intel Xeon, Intel Xeon Platinum 8488C).", "r²SCAN+rVV10 relaxation of a molecule in our DFT code, with the learned potential PET-MAD choosing the steps, 4 runs (3 to 22 atoms): 12 to 37 s each on 8 vCPUs (AMD EPYC).", "r²SCAN+rVV10 single point of a molecule in our DFT code, with a search for lower electronic states, 4 runs (3 to 22 atoms): 15 to 35 s each on 8 vCPUs (AMD EPYC).", "search for the step's paths with the learned potential PET-MAD and D3(BJ) (197 atoms): 24,511 s on 16 vCPUs (AMD EPYC).", "searches for saddles and their ends with a learned potential, and not DFT, 3 runs (197 atoms): 49 to 455 s each on one shared H100.", "turning groups about their bonds, with no energies: 3 s on 4 vCPUs (Intel Xeon).", "r²SCAN+rVV10 search for saddles and their ends in our DFT code, with the learned potential PET-MAD choosing the steps (197 atoms): 4,644 s on 16 vCPUs (AMD EPYC).", "rev-vdW-DF2 single point in our DFT code, with a search for lower electronic states, 2 runs (189 to 194 atoms): 61 to 130 s each on 16 vCPUs (AMD EPYC).", "RPBE single point in our DFT code, with a search for lower electronic states, 2 runs (189 to 194 atoms): 65 to 83 s each on 16 vCPUs (AMD EPYC, Intel Xeon).", "HSE06-D3(BJ) single point in our DFT code, with a search for lower electronic states, 2 runs (189 to 194 atoms): 23 s each on one H100.", "ωB97M-V single point in our DFT code, with a search for lower electronic states (189 atoms): 40 s on one H100.", "rev-vdW-DF2 single point of a molecule in our DFT code, with a search for lower electronic states, 2 runs (3 to 8 atoms): 11 to 21 s each on 8 vCPUs (AMD EPYC, AMD EPYC 9755).", "RPBE single point of a molecule in our DFT code, with a search for lower electronic states, 2 runs (3 to 8 atoms): 6 to 17 s each on 8 vCPUs (AMD EPYC, Intel Xeon).", "HSE06-D3(BJ) single point of a molecule in our DFT code, with a search for lower electronic states, 2 runs (3 to 8 atoms): 12 to 36 s each on 8 vCPUs (AMD EPYC, Intel Xeon).", "rev-vdW-DF2 single points on 7 structures in our DFT code, with a search for lower electronic states (197 atoms): 1,138 s on 16 vCPUs (Intel Xeon).", "RPBE single points on 7 structures in our DFT code, with a search for lower electronic states (197 atoms): 640 s on 16 vCPUs (Intel Xeon).", "HSE06-D3(BJ) single points on 7 structures in our DFT code, with a search for lower electronic states (197 atoms): 153 s on one H100.", "r²SCAN+rVV10 force constants by finite differences in our DFT code, 8 runs (189 to 197 atoms): 639 to 4,315 s each on 16 vCPUs (AMD EPYC, Intel Xeon).", "r²SCAN+rVV10 force constants by finite differences in our DFT code, 2 runs (3 to 8 atoms): 35 to 107 s each on 8 vCPUs (AMD EPYC, AMD EPYC 9755)."]}